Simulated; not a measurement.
{"fragment": "AlI", "formula": "AlI", "covered_by": "Cl*, 7 in the cell, or 7.5 a nm²", "face": "NiAl(110)", "about": "Part of a network of reactions for the thermal atomic layer deposition of NiAl on itself. The slab was cut from the crystal at rev-vdW-DF2's lattice (a = 2.881 Å), and is 6.2 Å thick, with its lowest 50% of atoms held and Al and Ni outermost. In rev-vdW-DF2 it had the lowest surface energy of 8 endings of 5 low-index faces that aren't polar, each in its smallest cell, at chemical potentials midway between those of the film's equilibria with its two neighbouring solids. In rev-vdW-DF2's tests of this slab with Cl, CO and an adatom, a finer k-mesh than the energies' moved an energy of adsorption by up to 0.02 eV (1.2%), a wider cell (where the site was the same) by 0.01 eV (1.1%), and more held layers by 0.04 eV (2.9%), where the percentages are of those energies' mean size.", "method": "Plane-wave PAW DFT in our DFT code. rev-vdW-DF2 made the structures and vibrations, from starts that learned potentials proposed, and r²SCAN+rVV10, optB88-vdW and RPBE are single points on those structures. optB88-vdW is close kin to rev-vdW-DF2, so their agreement shows little. RPBE has no dispersion, so it binds large fragments too weakly, to the slab and to each other. A star marks what is adsorbed. Energies are electronic, with no zero-point energy unless they say so. PET-MAD ran with D3 dispersion. The slab is Al32Ni32, with its lowest 32 atoms held, in a cell of 0.94 nm² by 22.5 Å, with a dipole correction. Its k-mesh is 2×2 shifted for structures and 3×3 for energies, which are extrapolated from a Gaussian smearing of 0.2 eV. Each energy had a search for lower electronic states. rev-vdW-DF2's also tested for a magnet, and the other methods have spin only where it found one. In a bond or a structure the slab's atoms are marked (s) and the layer's (l), and z is from the slab's highest atom under the layer alone. Atoms count as bonded within 1.22 times the sum of their covalent radii plus 0.1 Å, and hollows of different stacking aren't told apart. Wavenumbers are with the slab held still, so by the reduced mass the stretch of a bond to one of its atoms is too low, by up to about half where that atom is much the lighter. The layer is held still too, so the stretch of a heavy atom's bond to one of its light atoms can be several times too low. The layer's copies are spectators, and whatever the equation names is added to them. Every structure has that same count, which stay whole on the slab but are arranged anew, and its energy is taken against the layer alone, as its own search arranged it, which needn't be the lowest way. What is added can squeeze the spectators into the rest of a small cell, which can cost more than on a wide face at this coverage. Only a metal atom that is added, bare or in a complex, may bond to spectators, and not if one of its ligands is their like. Any other bond to one counts as another species, and so as another step. Whether such a layer would form, or last at a process's temperature, isn't tested here.", "the_layer_alone_in_rev-vdW-DF2": {"copies_by_their_bonds": {"Cl to 2 Al and 1 Ni": 7}}, "known_errors": ["Against 9 binding energies of H, O and small molecules on Ru, Rh and Ir, derived from measurements, the mean absolute error was 0.33 eV (29% of the mean size) in rev-vdW-DF2, 0.49 (43%) in r²SCAN+rVV10, 0.33 (29%) in optB88-vdW and 0.29 (25%) in RPBE. In rev-vdW-DF2, all of them were too strong. RPBE's error is mostly that of NH₃ and two alkanes, which it binds too weakly or not at all. In rev-vdW-DF2, 7 differences between them of over 0.2 eV (0.61 on average) were 25% off, and 100% had the right sign. So rev-vdW-DF2 missed our pass mark (0.2 eV and 25%, with differences under 50% off and 85% right in sign). Trends between faces are barely tested. No measured case had a halogen, a precursor or a large ligand, or was on Mo or a compound.", "In all 26 whole reactions that were checked against tabulated enthalpies (of metal halides, carbonyls and RuO₄), all four methods put the way from the gaseous precursor to the film too far uphill, by a mean 1.6 to 1.9 eV a molecule (47% to 57% of the mean size). Their spread doesn't show this error, and how it's shared among the steps is unknown.", "That check is of clean faces. Among spectators only two values were checked, water's binding among O on Ru and CO's barrier to burning among O on Rh (with 0.44 of a layer, against the measured 0.5), and the mean absolute error was 0.18 eV (20% of the mean size) in rev-vdW-DF2, 0.33 (37%) in r²SCAN+rVV10, 0.18 (21%) in optB88-vdW and 0.27 (30%) in RPBE. These are too few for a pass.", "A lower arrangement may exist. A fragment that is no step's reactant has seldom had such a start.", "Of 161 random states and tops on covered faces, a search twice as long from another seed found one lower by over 0.1 eV for 29 (18%), by 1.12 eV at most, and only a higher one for 25. It found one for 1 of the 2 that had none.", "In 14 random cases with no spin in the narrower cells, VASP's r²SCAN+rVV10 gave the saddles' heights over their two ends within 0.008 eV of this program's on average (1.0% of their mean size), and 0.04 eV at worst."], "search": "The learned potential PET-MAD relaxed 56 starts, and then 32 changes to the lowest. Some were set aside, as a spectator rose out of contact with the slab (10 starts); it broke up (2 starts). Another learned potential relaxed the lowest again. DFT relaxed 5 of the proposed structures.", "reaction": "AlI(g) → AlI*", "its_energy_eV": {"covered": {"rev-vdW-DF2": -3.0, "r²SCAN+rVV10": -3.5, "optB88-vdW": -3.0, "RPBE": -2.44, "range": "1.06 eV, 36% of their mean size (0.50 eV without RPBE)", "signs": "agree"}, "clean": {"rev-vdW-DF2": -2.42, "r²SCAN+rVV10": -2.95, "optB88-vdW": -2.36, "RPBE": -2.05}}, "rise_from_the_clean_face_eV": {"rev-vdW-DF2": -0.58, "r²SCAN+rVV10": -0.55, "optB88-vdW": -0.65, "RPBE": -0.39, "range": "0.26 eV, 48% of their mean size (0.10 eV without RPBE)", "signs": "agree"}, "in_rev-vdW-DF2": {"bonded": "Al to 2 Al and 1 Ni; Al to a spectator's Cl (×2)", "bonded_on_the_clean_face": "Al to 2 Al and 2 Ni", "bonds_to_the_slab_Å": {"Al1–Ni(s)": [2.34], "Al1–Al(s)": [3.09, 3.09]}, "own_bonds_Å": {"Al1–I2": 2.52}, "bader_charge_e": 1.39, "bader_charges_e": {"Al1": 2.06, "I2": -0.67}, "work_function_eV": {"the_layer_alone": 5.04, "with_it": 5.39}, "wavenumbers_cm-1": "39 45 88 264 279 366", "to_the_nearest_spectators_Å": ["Al1–Cl(l) 2.30", "Al1–Cl(l) 2.30", "I2–Cl(l) 3.80"], "structure_Å": "Al1 0.00 0.00 2.09; I2 1.01 1.44 3.89; Al(s) -2.36 0.12 0.10; Al(s) 0.90 -2.18 0.09; Ni(s) 0.12 0.17 -0.24; Cl(l) -2.25 -0.01 2.54; Cl(l) 0.78 -2.12 2.53; Cl(l) -0.70 4.03 1.70"}, "run_times": ["a search for a fragment's layers with the learned potential PET-MAD (80 atoms): 1,263 s on 16 vCPUs (AMD EPYC).", "anneals by molecular dynamics, and relaxations with a learned potential, and not DFT (71 atoms): 109 s on one shared H100.", "relaxations with a learned potential, and not DFT, 2 runs (71 to 73 atoms): 2 s each on one shared H100.", "rev-vdW-DF2 relaxation of a slab in our DFT code, 9 runs (71 to 73 atoms): 41 to 71 s each on 16 vCPUs (AMD EPYC, Intel Xeon).", "rev-vdW-DF2 single point on a slab in our DFT code, with a search for lower electronic states, 3 runs (71 to 73 atoms): 35 to 318 s each on 16 vCPUs (AMD EPYC, Intel Xeon).", "a search for a fragment's poses with the learned potential PET-MAD (66 atoms): 98 s on 16 vCPUs (AMD EPYC).", "a search for a fragment's poses among spectators with the learned potential PET-MAD (73 atoms): 221 s on 16 vCPUs (AMD EPYC).", "r²SCAN+rVV10 single point on a slab in our DFT code, with a search for lower electronic states, 2 runs (71 to 73 atoms): 96 to 214 s each on 16 vCPUs (AMD EPYC, Intel Xeon).", "optB88-vdW single point on a slab in our DFT code, with a search for lower electronic states, 2 runs (71 to 73 atoms): 26 to 33 s each on 16 vCPUs (AMD EPYC).", "RPBE single point on a slab in our DFT code, with a search for lower electronic states, 2 runs (71 to 73 atoms): 21 to 26 s each on 16 vCPUs (AMD EPYC).", "rev-vdW-DF2 force constants of an adsorbate by finite differences in our DFT code (73 atoms): 183 s on 16 vCPUs (Intel Xeon)."]}